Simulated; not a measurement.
{"material": "A free film of polar orthorhombic (Pca2₁) ZrO2 with (110) faces, 8 layers of cations thick, in a 2×1 cell, at its crystal's own lattice, bare", "series": ["A free film of polar orthorhombic (Pca2₁) ZrO2 with (110) faces, 8 layers of cations thick, at its crystal's own lattice, bare. What changes is the cell, in which a larger one allows more reconstructions.", "A free film of a compound in the phase polar orthorhombic (Pca2₁) with (110) faces, 8 layers of cations thick, in a 2×1 cell, at its crystal's own lattice, bare. What changes is the compound."], "method": "Plane-wave PAW DFT in VASP 6.6.1, with static nuclei and a 600 eV cutoff, on a neutral periodic film of Zr32O64 with 14 Å of vacuum and a dipole correction. It was cut from the crystal's r²SCAN+rVV10 structure (indexed on a cell of 5.273, 5.062 and 5.085 Å at 90.0°, 90.0° and 90.0°), with a face of 10.169 × 7.310 Å at 90.0°. Energies are on a 1×1 k-mesh that is shifted off Γ. Levels are on a 1×2 one with Γ, which can miss a band's edge, and so are HSE06's energies, as differences from r²SCAN+rVV10's. One-shot HSE06 is HSE06's energy and levels on r²SCAN+rVV10's orbitals, without self-consistency. There is no vibrational energy, substrate or electrode. The learned potential PET-MAD, with an electrostatic term of ours, relaxed 904 arrangements of a face on 2 cuts of the crystal, with the inside held, and then 31 whole films. It also relaxed 1 start made from the forms that like films take at another thickness or strain, in a smaller cell or in a like compound. With steps from PET-MAD, r²SCAN+rVV10 relaxed 3 structures, and this is the lowest that keeps the phase. The others ended +0.17 and +0.69 eV from it. No larger cell was searched, and no other phase unless this film or a like one fell into it. Every atom was free, with no symmetry. The other functionals' values are single points on that structure and on its crystal's. By our own marks, a film keeps its phase if at most a twentieth of its middle layers' bonds break, as few are new, and as vectors they lie within 0.35 Å of the crystal's on average. A bond that moves by over 1.2 Å counts as broken.", "known_errors": ["r²SCAN+rVV10's bare surface energies, as means over Wulff shapes, against 17 measured on oxides, nearly all by calorimetry on powders: 28% off on average (our mark is 25%), and 7 are too large in size; the changes between them are 79% off (mark 50%), and 37 of 49 go the right way. This missed our marks. The measurements disagree too: monoclinic ZrO2 has 3.45 J/m² by its heat of solution (Radha et al., 2009), and 1.93 by that of adsorbing water (Drazin and Castro, 2015).", "r²SCAN+rVV10's shifts of the outer atoms, against 18 from diffraction on TiO2, Al2O3, MgO and ZnO: 64% off on average (our mark is 40%), and 12 are too large in size; 16 of 18 have the right sign. This missed our marks.", "The crystals' ionisation energies in HSE06, one-shot or self-consistent, against 9 from photoemission on oxides and GaN: 7% off on average (our mark is 10%), and 3 are too large in size; the changes between them are 71% off (mark 50%), and 24 of 27 go the right way. This missed our marks.", "A search with twice the effort, from another seed, found a lower form, by over 0.02 J/m², in 0 of 40 bare films that keep their phase. The largest gain was 0.00 J/m², or 0% of their mean surface energy.", "The records give the forms so found, but a film with no such start may have missed as much.", "In PBEsol, Quantum ESPRESSO's energies for each area differ from VASP's by 1.1% on average, in 82 of our bare films.", "On average over the 319 of our bare ZrO2 films that had both, one-shot HSE06 differs from self-consistent HSE06 by 0.2% in the energy for each area, +0.05 eV (+0.6%) in the ionisation energy and +0.12 eV (+2.4%) in the gap."], "doubts": ["It was cut through a plane of cations, which left at least one face grooved or stepped, with its outer plane only partly filled. Its layers here are equal groups of cations in order of their heights as cut, and one may span two planes."], "thickness_at_the_crystal's_density_nm": 1.46, "r²SCAN+rVV10_phase": "Of the 152 bonds that its middle has as cut, it has broken 0, and it has made 1 new. As vectors they lie 0.13 Å from the crystal's. The coordination there is 6.7. So it keeps its phase.", "energies": {"about": "The film's energy over that of its crystal, for the area of its two faces, so it's their mean.", "surface_energy_J_per_m2": {"r²SCAN+rVV10": 1.811, "r²SCAN": 1.566, "PBEsol": 1.463, "LDA": 1.687, "one-shot HSE06": 1.442, "spread_as_percent_of_the_main_value": 20}, "the_compound's_usual_phase": "monoclinic (P2₁/c)", "the_film's_energy_over_that_phase's_crystal_meV_per_cation": {"r²SCAN+rVV10": 559.8, "r²SCAN": 504.0, "PBEsol": 476.4, "LDA": 529.2, "one-shot HSE06": 480.6}, "its_own_crystal's_part_of_that_meV_per_cation": {"r²SCAN+rVV10": 34.8, "r²SCAN": 50.0, "PBEsol": 52.3, "LDA": 40.1, "one-shot HSE06": 62.4}}, "r²SCAN+rVV10_stress": {"about": "The film's stress beyond its crystal's, as the mean of its two faces. It's positive where a face would shrink, and x is along the cell's first axis.", "surface_stress_N_per_m": {"xx": -0.74, "yy": 2.47, "xy": -0.39}}, "r²SCAN+rVV10_polarisation": {"cations'_mean_shift_against_the_anions_along_x_y_and_the_normal_A": {"in_the_crystal": [-0.289, 0.0, 0.0], "in_the_film's_middle": [-0.268, -0.007, -0.002]}, "about_that_shift": "The film's is the crystal's, plus the mean change in each middle cation's offset from the centre of the 8 anions that are its nearest in the unstrained crystal.", "that_shift_in_the_middle_along_the_crystal's_as_percent_of_it": 93}, "levels_eV": {"the_top's_vacuum_over_the_bottom's": {"r²SCAN+rVV10": 0.11, "r²SCAN": 0.11, "PBEsol": 0.11, "LDA": 0.11}, "about_the_edges": "Against the vacuum beside each face. The film's own edges are its last filled and first empty levels, wherever in the film they lie. The crystal's edges are those of the bulk, placed by the mean potential at the middle layers' cations, so they leave out surface states and confinement.", "the_film's_own_edges": {"r²SCAN+rVV10": {"top": {"ionisation_energy": 6.31, "electron_affinity": 2.25}, "bottom": {"ionisation_energy": 6.21, "electron_affinity": 2.15}, "gap": 4.06}, "one-shot HSE06": {"top": {"ionisation_energy": 7.07, "electron_affinity": 1.82}, "bottom": {"ionisation_energy": 6.97, "electron_affinity": 1.72}, "gap": 5.25}}, "the_crystal's_edges": {"r²SCAN+rVV10": {"top": {"ionisation_energy": 6.53, "electron_affinity": 2.15}, "bottom": {"ionisation_energy": 6.43, "electron_affinity": 2.05}, "gap": 4.38}, "one-shot HSE06": {"top": {"ionisation_energy": 7.28, "electron_affinity": 1.67}, "bottom": {"ionisation_energy": 7.18, "electron_affinity": 1.57}, "gap": 5.61}}}, "r²SCAN+rVV10_structure": {"about": "Coordinations are Hoppe's effective ones, with their weighted bond lengths. An anion's charge is Bader's, with its hydrogens'. A face's anions are those down to 1.2 Å under its outer layer of cations.", "space_group_within_0.05_A": "P1", "its_cut_leaves_two_like_faces": false, "the_crystal": {"coordination": 6.8, "bond_A": 2.148, "bader_charge_e": 2.68, "anions": ["8 O on 3 cations at 2.12 Å, -1.33 e", "8 O on 4 cations at 2.19 Å, -1.35 e"]}, "layers_of_cations_from_the_top": {"coordination": [5.4, 6.2, 6.7, 6.7, 6.7, 6.7, 6.5, 5.3], "bond_A": [2.097, 2.131, 2.144, 2.143, 2.143, 2.141, 2.144, 2.09], "bader_charge_e": [2.62, 2.66, 2.68, 2.68, 2.68, 2.68, 2.67, 2.62]}, "each_face's_anions_and_any_foreign_ones_inside": {"top": ["3 O on 2 cations at 2.01 Å, -1.26 e", "7 O on 3 cations at 2.14 Å, -1.33 e", "2 O on 4 cations at 2.18 Å, -1.33 e"], "bottom": ["3 O on 2 cations at 2.03 Å, -1.27 e", "6 O on 3 cations at 2.14 Å, -1.33 e", "3 O on 4 cations at 2.17 Å, -1.32 e"]}, "cell_A": [[10.169, 0.0, 0.0], [0.0, 7.31, 0.0], [0.0, 0.0, 28.7]], "fractional_positions": {"O": "0.7484 0.0310 0.7565; 0.0385 0.6497 0.7533; 0.0020 0.0348 0.7487; 0.7852 0.5305 0.7394; 0.5742 0.3076 0.7154; 0.0400 0.3272 0.7082; 0.5045 0.7858 0.6913; 0.2393 0.8085 0.6874; 0.2977 0.1966 0.6865; 0.7479 0.8123 0.6817; 0.8002 0.1915 0.6783; 0.9893 0.8073 0.6769; 0.2490 0.5181 0.6363; 0.5510 0.1147 0.6328; 0.7467 0.5123 0.6321; 0.4965 0.4987 0.6305; 0.0508 0.1270 0.6303; 0.9959 0.5078 0.6251; 0.2990 0.9971 0.6056; 0.8046 0.0066 0.5980; 0.5546 0.7940 0.5880; 0.0493 0.7981 0.5839; 0.2478 0.2948 0.5625; 0.3050 0.6764 0.5594; 0.7452 0.2993 0.5569; 0.4970 0.2756 0.5561; 0.7955 0.6731 0.5537; 0.9982 0.2767 0.5528; 0.2481 0.0000 0.5076; 0.0475 0.6022 0.5045; 0.7460 0.9993 0.5043; 0.5489 0.5955 0.5043; 0.4978 0.9825 0.5017; 0.9958 0.9797 0.4993; 0.2936 0.4816 0.4784; 0.7991 0.4815 0.4730; 0.0456 0.2758 0.4561; 0.5362 0.2767 0.4522; 0.2452 0.7758 0.4362; 0.2929 0.1606 0.4323; 0.7455 0.7760 0.4300; 0.4965 0.7558 0.4289; 0.7967 0.1597 0.4269; 0.9948 0.7521 0.4253; 0.2438 0.4901 0.3801; 0.0441 0.0659 0.3775; 0.5532 0.0605 0.3764; 0.7462 0.4787 0.3759; 0.4975 0.4770 0.3716; 0.9956 0.4663 0.3695; 0.2924 0.9703 0.3566; 0.8024 0.9685 0.3463; 0.5094 0.7703 0.3202; 0.2580 0.2643 0.3173; 0.0288 0.7541 0.3161; 0.2736 0.6816 0.3066; 0.4932 0.2251 0.3048; 0.7397 0.2589 0.3047; 0.7541 0.6743 0.3013; 0.0143 0.2260 0.3002; 0.2681 0.9990 0.2528; 0.4862 0.5093 0.2506; 0.5424 0.9556 0.2448; 0.2090 0.4328 0.2435", "Zr": "0.8679 0.2607 0.7395; 0.8828 0.8032 0.7388; 0.6166 0.0448 0.6971; 0.1310 0.0549 0.6915; 0.6265 0.5535 0.6898; 0.1092 0.5841 0.6895; 0.3729 0.7545 0.6320; 0.3682 0.2664 0.6244; 0.8647 0.7564 0.6191; 0.8744 0.2754 0.6143; 0.6149 0.5247 0.5683; 0.1270 0.5304 0.5672; 0.6196 0.0405 0.5641; 0.1227 0.0420 0.5639; 0.3687 0.2357 0.4990; 0.3709 0.7488 0.4951; 0.8699 0.2334 0.4942; 0.8703 0.7499 0.4900; 0.6242 0.0044 0.4415; 0.1186 0.0042 0.4406; 0.1162 0.5230 0.4365; 0.6235 0.5234 0.4351; 0.3632 0.7182 0.3737; 0.3866 0.2299 0.3733; 0.8674 0.7118 0.3620; 0.8747 0.2324 0.3601; 0.1320 0.0021 0.3127; 0.6204 0.4840 0.3110; 0.1263 0.4831 0.3106; 0.6314 0.0080 0.3082; 0.4069 0.7667 0.2585; 0.3521 0.2621 0.2544"}}, "run_times": ["a crystal's r²SCAN+rVV10 relaxation in VASP, with steps from PET-MAD, 10 runs (12 to 24 atoms): 274 to 1,537 s each on 16 vCPUs (AMD EPYC, Intel Xeon).", "a search of the faces with the learned potential PET-MAD, 5 runs (48 to 96 atoms): 100 to 1,472 s each on 16 vCPUs (AMD EPYC, Intel Xeon).", "a film's r²SCAN+rVV10 relaxation in VASP, with steps from PET-MAD, 4 runs (48 to 96 atoms): 347 to 2,098 s each on 16 vCPUs (AMD EPYC, Intel Xeon).", "relaxations with the learned potential PET-MAD, 5 runs (48 to 96 atoms): 34 to 105 s each on 8 vCPUs (AMD EPYC, Intel Xeon).", "a film's single points in VASP, in r²SCAN+rVV10, r²SCAN, PBEsol and the LDA, with Bader's charges by critic2 (96 atoms): 1,942 s on 16 vCPUs (AMD EPYC).", "a film's one-shot HSE06 single point in VASP, after one in r²SCAN+rVV10 (96 atoms): 1,332 s on 32 vCPUs (Intel Xeon).", "a crystal's single points in VASP, in r²SCAN+rVV10, r²SCAN, PBEsol and the LDA, with Bader's charges by critic2 (24 atoms): 368 s on 8 vCPUs (AMD EPYC).", "a crystal's one-shot HSE06 single point in VASP, after one in r²SCAN+rVV10 (24 atoms): 233 s on 16 vCPUs (AMD EPYC).", "a crystal's single points in VASP, in r²SCAN+rVV10, r²SCAN, PBEsol and the LDA, with Bader's charges by critic2, 2 runs (12 atoms): 179 to 240 s each on 16 vCPUs (AMD EPYC).", "a crystal's one-shot HSE06 single point in VASP, after one in r²SCAN+rVV10, 2 runs (12 atoms): 171 to 197 s each on 8 vCPUs (AMD EPYC).", "a crystal's r²SCAN+rVV10 relaxation in VASP, with steps from PET-MAD, 2 runs (12 atoms): 330 to 446 s each on 8 vCPUs (Intel Xeon)."]}